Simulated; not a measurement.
{"reaction": "[Ru(H₂O)₆]³⁺ + C₂H₆O₂ ⇌ [Ru(C₂H₆O₂)(H₂O)₄]³⁺ + 2 H₂O", "what": "Binding of C₂H₆O₂, to give Ru(III) with 1 × ethylene glycol, at a net charge of +3", "ligand": {"name": "ethylene glycol", "as_a_neutral_molecule": "C₂H₆O₂", "SMILES_without_its_movable_protons,_and_with_its_donors_numbered": "[O-:1]CC[O-:2]"}, "about": "An equilibrium in water at 25 °C and infinite dilution, of the sort that decides what wet etches, cleans and polishes dissolve and keep in solution. A complex here has one central atom, and is given in its lowest form found, with whatever number of bound waters that has. Ions and ligands are crossed to fill series, so many of these species would really precipitate, polymerise or react further, or form too slowly to be seen, and none of that is considered.", "series": ["Binding of C₂H₆O₂, to give M(III) with 1 × ethylene glycol, at a net charge of +3", "Binding of L, with a charge of 0, to give Ru(III) with 1 × L, at a net charge of +3", "Binding of C₂H₆O₂, to give Ru(III) with n × ethylene glycol, at a net charge of +3"], "method": {"solvent": "There are two models of the water, both inside a continuum. The fuller one gives each solute 12 explicit outer waters, beyond any that are bound to its centre. The other has no outer waters. The continuum has no hydrogen bonds, and hydrates small or highly charged ions too weakly, so without outer waters a reaction that neutralises charge is often too favourable by many powers of ten.", "structures": "The learned potential OrbMol-v2, with a cheap continuum and corrections from DFT, searched the number of bound waters, the donors, the protons' places, the shape and the conformation. The lowest forms were then relaxed in B3LYP-D4 by PySCF, in C-PCM water with SMD's radii, with def2-SVP on H to F, def2-TZVP on heavier atoms (less the main groups' f functions), and diffuse functions on N, chalcogens and halogens. They were ranked by their free energy in ωB97M-V, the main method, less 8 kJ/mol for each bound water, which is our estimate of its gain from outer waters. The lowest was given outer waters, as were any close second and any likely form with one or two more bound waters, which may last only among outer ones. The lowest of those was then taken, by that method and the potential's vibrations, or by DFT's own where those were in doubt. It's used in every method. The model with no outer waters uses the form from which that cluster was begun, which needn't be its own lowest. Except under its clusters, a species is described below as it is with no outer waters.", "outer_waters": "The learned potential searched about 250 arrangements of the outer waters on that form, and B3LYP-D4 relaxed the whole of the likeliest cluster in which the solute keeps its protons and ligands. Its vibrations are from one-sided differences of DFT's forces, less the potential's estimate of their anharmonic error. A solute X has the chemical potential of X(H₂O)₁₂, less that of (H₂O)₁₂ at a twelfth of the liquid's concentration. One minimum so stands for the liquid's many arrangements. Bound waters may come off as it relaxes, which leaves more than 12 outer ones, and those further ones are subtracted at water's own chemical potential. The solute's conformation isn't searched again among the waters, so it may keep an inner hydrogen bond that they would really open. A free ligand, or an ion with only water's ligands, usually has the mean of two or three independent searches. Any CCSD(T) value with outer waters is ωB97M-V's, plus what CCSD(T) changes in the reaction without them, in which each proton is for this counted as H₃O⁺ less H₂O. There is none if a species has another form among the waters.", "free_energies": "All methods share the terms for nuclear motion: a rigid rotor with B3LYP-D4's unscaled harmonic vibrations, from differences of its forces, with Grimme's free-rotor entropy for modes under about 100 cm⁻¹. Small imaginary wavenumbers, which waters' nearly free turns often give, count as real. The terms include the spin's multiplicity and the symmetry number, which for a complex and its clusters is that of its donors on the nearest ideal polyhedron, halved if it's chiral and its ligand isn't. A linear complex has the whole molecule's, if that is larger. Other forms, conformers and orbital degeneracy aren't counted. Solutes are at 1 mol/L, and water is the pure liquid.", "energies": "Final energies are single points by PySCF, in the def2-TZVPD basis with density fitting, in SMD's continuum of water at 25 °C, with SMD18's radii for Br and I and at least 2 Å for each metal. Elements past Kr have def2's scalar-relativistic core potentials, and there is no other relativity, no spin–orbit coupling and no counterpoise correction. The second continuum is C-PCM, with 1.2 times the van der Waals radii (1.32 Å for H, and at least 2.4 Å for metals) and no surface tensions. The values in a vacuum are on the same structures. There most ions with two or more negative charges don't bind their last electrons, which only the basis holds in. Open shells are unrestricted. Several fillings of the centre's open shell were tried where its levels lie close.", "water": "With outer waters, a water molecule's chemical potential is the step from (H₂O)₁₂ to (H₂O)₁₃, by the means of about 16 searches of each. Without them, it's that of one molecule in the continuum, at 55.34 mol/L.", "properties": "Charges, spins and Wiberg's bond orders are of ωB97M-V's orbitals in SMD, in intrinsic atomic orbitals that are built on the free atoms' Hartree–Fock orbitals. The frontier levels are that calculation's too, where the lowest empty one is often a diffuse state, and the dipole is about the centre of mass.", "tests": "Of 464 species that were searched again with twice the starts, 13 came out over 14 kJ/mol lower with outer waters, which is 2.5 powers of ten in a constant, and 13 as much higher. The largest fall was 25 kJ/mol. Of 925 searches of outer waters on ions that had several, 1 ended over 25 kJ/mol above their middle one, or the lower of two. Such a stray is left out, but wouldn't be noticed in a complex with a ligand, which nearly always has only one. In 189 reactions with no outer waters, ωB97M-V/def2-QZVPPD was 2.9 kJ/mol from the main method on average (4.2% of their free energies' mean size). In 189 reactions with no outer waters, ωB97M-V by Psi4 was 0.9 kJ/mol from the main method on average (1.3% of their free energies' mean size).", "runs": "The runs below include those on rival forms, whose warnings needn't apply to the forms that are used."}, "results": [{"model": "with 12 outer waters", "equation": "[Ru(H₂O)₆]³⁺ + C₂H₆O₂ ⇌ [Ru(C₂H₆O₂)(H₂O)₄]³⁺ + 2 H₂O", "known_error": "Against 553 binding constants that were measured, or follow from measured constants, ωB97M-V's values with 12 outer waters were 2.5 powers of ten off on average (50% of their mean size), with a mean error of +1.8. The other methods' average misses were: PBE0-D3(BJ) 3.3, r²SCAN-D4 2.9, CCSD(T) 2.5 (on 131). Between like-charged cases that differ only in the ion or the ligand, the 2741 changes were off by 67% of their measured mean size, and 92% of the 1754 of a power of ten or more had the right sign. Within one oxidation state, the 2708 changes were off by 67% of their measured mean size, and 92% of the 1736 of a power of ten or more had the right sign. The check of ωB97M-V, whose marks were 2 powers of ten, 50% and 85%, was missed. For the 172 with a ligand that we class, like this one, as binding by two donors, the mean error was +2.3, with a standard deviation of 1.8. Too few have this case's charges or this ion or this ligand to give an error for those.", "scatter": "Independent searches of one solute's outer waters scatter by about 6 kJ/mol, which here is a standard deviation of about 1.3 in the value.", "log₁₀ K of binding": {"ωB97M-V": 0.9, "PBE0-D3(BJ)": 1.6, "r²SCAN-D4": 1.5}, "agreement": "The 3 methods agree in sign, and span 0.7. They share the structures and the model of the water, whose errors aren't in that spread."}, {"model": "with no outer waters", "equation": "[Ru(H₂O)₆]³⁺ + C₂H₆O₂ ⇌ [Ru(C₂H₆O₂)(H₂O)₄]³⁺ + 2 H₂O", "known_error": "Against 553 binding constants that were measured, or follow from measured constants, ωB97M-V's values with no outer waters were 9.3 powers of ten off on average (185% of their mean size), with a mean error of +9.3. The other methods' average misses were: PBE0-D3(BJ) 10.0, r²SCAN-D4 10.1, LC-ωPBE-D3(BJ) 10.4, CCSD(T) 9.1 (on 188). Between like-charged cases that differ only in the ion or the ligand, the 2741 changes were off by 121% of their measured mean size, and 93% of the 1754 of a power of ten or more had the right sign. Within one oxidation state, the 2708 changes were off by 120% of their measured mean size, and 93% of the 1736 of a power of ten or more had the right sign. The check of ωB97M-V, whose marks were 2 powers of ten, 50% and 85%, was missed. For the 172 with a ligand that we class, like this one, as binding by two donors, the mean error was +9.8, with a standard deviation of 4.6. Too few have this case's charges or this ion or this ligand to give an error for those.", "log₁₀ K of binding": {"ωB97M-V": 2.1, "PBE0-D3(BJ)": 1.9, "r²SCAN-D4": 2.0, "LC-ωPBE-D3(BJ)": 2.4}, "agreement": "The 4 methods agree in sign, and span 0.5, or 24% of ωB97M-V's value. They share the structures and the model of the water, whose errors aren't in that spread.", "in_another_continuum": {"ωB97M-V in C-PCM": 2.4}}], "free_energy's_parts_kJ_per_mol": {"ωB97M-V energy in a vacuum": -45.9, "ωB97M-V SMD solvation": 49.4, "B3LYP-D4 nuclear motion, with spin and symmetry": -15.3, "total with no outer waters": -11.8, "ωB97M-V change to the model with outer waters": 6.8, "total with 12 outer waters": -5.0}, "species": [{"species": "[Ru(H₂O)₆]³⁺", "spin": "doublet", "spins_tried": ["doublet"], "ωB97M-V_⟨S²⟩": 0.752, "coordination_number": 6, "shape": "octahedral", "bonds_to_the_centre": [{"donor": "H₂O", "B3LYP-D4_lengths_Å": [2.025, 2.026, 2.033, 2.034, 2.084, 2.084], "ωB97M-V_bond_orders": [0.41, 0.41, 0.41, 0.41, 0.35, 0.35]}], "ωB97M-V_charges_e": {"Ru": 1.47, "H₂O, on average": 0.26}, "ωB97M-V_spin_on_the_centre": 0.92, "most_positive_proton": {"on": "O", "ωB97M-V_charge_e": 0.459, "B3LYP-D4_bond_length_Å": 0.975}, "ωB97M-V_levels_eV": {"highest filled": -10.667, "lowest empty": -1.834}, "ωB97M-V_dipole_D": 0.03, "ωB97M-V_SMD_solvation_energy_kJ_per_mol": -1990.6, "B3LYP-D4_zero_point_energy_kJ_per_mol": 409.2, "symmetry_number": 24, "searched": {"relaxations by the learned potential": 396, "constitutions ranked by DFT": 6, "forms that DFT began to relax": 10}, "its_clusters_with_outer_waters": [{"hydrogen_bonds_given_to_the_outer_waters": 12, "hydrogen_bonds_taken_from_them": 2, "ωB97M-V_charge_on_them_e": 0.99, "B3LYP-D4_bonds_to_the_centre_Å": {"H₂O": [2.018, 2.02, 2.039, 2.05, 2.105, 2.11]}, "ωB97M-V_chemical_potential_less_that_with_no_outer_waters_kJ_per_mol": -108.7}, {"hydrogen_bonds_given_to_the_outer_waters": 12, "hydrogen_bonds_taken_from_them": 2, "ωB97M-V_charge_on_them_e": 0.98, "B3LYP-D4_bonds_to_the_centre_Å": {"H₂O": [2.026, 2.027, 2.041, 2.057, 2.096, 2.103]}, "ωB97M-V_chemical_potential_less_that_with_no_outer_waters_kJ_per_mol": -104.3}, {"hydrogen_bonds_given_to_the_outer_waters": 12, "hydrogen_bonds_taken_from_them": 2, "ωB97M-V_charge_on_them_e": 1.02, "B3LYP-D4_bonds_to_the_centre_Å": {"H₂O": [2.021, 2.027, 2.031, 2.058, 2.094, 2.121]}, "ωB97M-V_chemical_potential_less_that_with_no_outer_waters_kJ_per_mol": -104.6}]}, {"species": "C₂H₆O₂", "spin": "singlet", "the_ligands'_movable_protons_are_on": {"alcohol O": 2}, "most_positive_proton": {"on": "O", "ωB97M-V_charge_e": 0.4, "B3LYP-D4_bond_length_Å": 0.97}, "ωB97M-V_most_negative_donor's_charge_e": -0.66, "ωB97M-V_levels_eV": {"highest filled": -10.149, "lowest empty": 1.141}, "ωB97M-V_dipole_D": 3.26, "ωB97M-V_SMD_solvation_energy_kJ_per_mol": -40.4, "B3LYP-D4_zero_point_energy_kJ_per_mol": 222.2, "symmetry_number": 1, "searched": {"relaxations by the learned potential": 132, "constitutions ranked by DFT": 1, "forms that DFT began to relax": 4}, "its_clusters_with_outer_waters": [{"hydrogen_bonds_given_to_the_outer_waters": 2, "hydrogen_bonds_taken_from_them": 3, "ωB97M-V_charge_on_them_e": -0.06, "ωB97M-V_chemical_potential_less_that_with_no_outer_waters_kJ_per_mol": 10.6}, {"hydrogen_bonds_given_to_the_outer_waters": 2, "hydrogen_bonds_taken_from_them": 3, "ωB97M-V_charge_on_them_e": -0.03, "ωB97M-V_chemical_potential_less_that_with_no_outer_waters_kJ_per_mol": 19.2}, {"hydrogen_bonds_given_to_the_outer_waters": 2, "hydrogen_bonds_taken_from_them": 3, "ωB97M-V_charge_on_them_e": -0.04, "ωB97M-V_chemical_potential_less_that_with_no_outer_waters_kJ_per_mol": 11.1}]}, {"species": "[Ru(C₂H₆O₂)(H₂O)₄]³⁺", "spin": "doublet", "spins_tried": ["doublet"], "ωB97M-V_⟨S²⟩": 0.753, "coordination_number": 6, "shape": "octahedral", "opposite_each_other": ["H₂O and H₂O", "H₂O and alcohol OH of C₂H₆O₂", "H₂O and alcohol OH of C₂H₆O₂"], "bonds_to_the_centre": [{"donor": "alcohol OH of C₂H₆O₂", "B3LYP-D4_lengths_Å": [2.033, 2.078], "ωB97M-V_bond_orders": [0.41, 0.36]}, {"donor": "H₂O", "B3LYP-D4_lengths_Å": [2.022, 2.03, 2.049, 2.08], "ωB97M-V_bond_orders": [0.42, 0.41, 0.39, 0.35]}], "ωB97M-V_charges_e": {"Ru": 1.44, "C₂H₆O₂": 0.53, "H₂O, on average": 0.26}, "ωB97M-V_spin_on_the_centre": 0.92, "the_ligands'_movable_protons_are_on": {"alcohol O, bound to the centre": 2}, "most_positive_proton": {"on": "O", "ωB97M-V_charge_e": 0.46, "B3LYP-D4_bond_length_Å": 0.975}, "ωB97M-V_levels_eV": {"highest filled": -10.657, "lowest empty": -1.846}, "ωB97M-V_dipole_D": 7.62, "ωB97M-V_SMD_solvation_energy_kJ_per_mol": -1920.0, "B3LYP-D4_zero_point_energy_kJ_per_mol": 507.1, "symmetry_number": 2, "searched": {"relaxations by the learned potential": 528, "constitutions ranked by DFT": 10, "forms that DFT began to relax": 14}, "other_forms": [{"form": "[Ru(C₂H₆O₂)(H₂O)₅]³⁺", "spin": "doublet", "shape": "octahedral", "donors": {"alcohol OH of C₂H₆O₂": 1, "H₂O": 5}, "the_ligands'_movable_protons_are_on": {"alcohol O": 1, "alcohol O, bound to the centre": 1}, "free_energy_above_it_with_no_outer_waters_kJ_per_mol": {"ωB97M-V": -0.7, "PBE0-D3(BJ)": -2.6, "r²SCAN-D4": -4.4, "LC-ωPBE-D3(BJ)": 2.4}}], "B3LYP-D4_harmonic_wavenumbers_cm⁻¹": "60 112 142 156 162 165 189 192 212 218 235 245 278 302 340 386 409 418 436 442 455 508 513 538 564 592 627 668 798 821 863 870 881 886 982 1035 1089 1193 1223 1289 1352 1372 1431 1442 1461 1600 1604 1607 1630 3085 3106 3163 3184 3684 3688 3695 3700 3702 3706 3765 3768 3769 3773", "B3LYP-D4_atoms_Å": "Ru 0.000 0.000 0.000; O -2.064 0.234 0.060; C -2.527 1.043 -1.066; C -1.513 2.126 -1.342; O -0.221 1.445 -1.414; H -2.614 0.348 -1.912; H -3.508 1.465 -0.819; H -1.470 2.869 -0.532; H -1.701 2.615 -2.307; O 2.062 -0.194 -0.199; O -0.218 -1.415 -1.439; O 0.079 -1.508 1.384; O 0.220 1.370 1.471; H -2.388 0.599 0.904; H 0.518 2.064 -1.563; H 2.487 0.544 -0.670; H 2.550 -0.297 0.639; H 0.594 -1.848 -1.761; H -0.777 -1.213 -2.211; H 0.951 -1.743 1.751; H -0.539 -1.439 2.135; H -0.271 2.211 1.427; H 1.123 1.557 1.788", "forms_compared_with_outer_waters": {"about": "Each is from its own search, and as DFT left it. Their free energies are by ωB97M-V and the learned potential's vibrations, and are unsure by about 10 kJ/mol. ", "forms": [{"form": "[Ru(C₂H₆O₂)(H₂O)₄]³⁺", "spin": "doublet", "shape": "octahedral", "donors": {"alcohol OH of C₂H₆O₂": 2, "H₂O": 4}, "the_ligands'_movable_protons_are_on": {"alcohol O, bound to the centre": 2}, "free_energy_kJ_per_mol": 0}, {"form": "[Ru(C₂H₆O₂)(H₂O)₅]³⁺", "spin": "doublet", "shape": "octahedral", "donors": {"alcohol OH of C₂H₆O₂": 1, "H₂O": 5}, "the_ligands'_movable_protons_are_on": {"alcohol O": 1, "alcohol O, bound to the centre": 1}, "free_energy_kJ_per_mol": 17}]}, "its_clusters_with_outer_waters": [{"hydrogen_bonds_given_to_the_outer_waters": 10, "hydrogen_bonds_taken_from_them": 2, "ωB97M-V_charge_on_them_e": 0.93, "B3LYP-D4_bonds_to_the_centre_Å": {"alcohol OH of C₂H₆O₂": [2.023, 2.087], "H₂O": [2.006, 2.036, 2.055, 2.112]}, "ωB97M-V_chemical_potential_less_that_with_no_outer_waters_kJ_per_mol": -103.5}], "the_first_cluster's_B3LYP-D4_atoms_Å": "Ru 0.000 0.000 0.000; O -2.011 -0.193 -0.113; C -2.597 0.544 -1.215; C -1.796 1.809 -1.421; O -0.407 1.414 -1.480; H -2.552 -0.104 -2.101; H -3.644 0.769 -0.972; H -1.940 2.511 -0.584; H -2.072 2.298 -2.366; O 1.992 0.238 0.031; O 0.165 -1.340 -1.524; O 0.289 -1.531 1.426; O -0.190 1.401 1.491; H -2.591 -0.177 0.730; H 0.193 2.236 -1.500; H 2.490 0.769 -0.684; H 2.459 0.132 0.893; H 0.516 -2.234 -1.243; H 0.689 -1.006 -2.306; H 1.134 -1.360 1.912; H -0.422 -1.551 2.139; H 0.325 2.247 1.349; H 0.030 1.088 2.420; O 0.336 5.588 -2.987; H 1.035 5.954 -3.552; H -0.378 5.358 -3.603; O 1.147 3.690 1.220; H 0.675 4.431 1.636; H 2.018 3.669 1.648; O -2.703 2.497 2.286; H -1.834 2.239 1.913; H -3.096 3.085 1.623; O 3.030 1.493 -1.941; H 2.613 0.921 -2.622; H 2.466 2.301 -1.913; O 0.340 0.525 3.923; H -0.341 -0.192 3.952; H 0.147 1.126 4.658; O -1.464 -1.416 3.373; H -1.731 -2.239 3.850; H -2.281 -1.008 3.005; O -3.426 -0.059 2.009; H -4.370 -0.263 1.921; H -3.348 0.917 2.190; O 1.164 3.450 -1.512; H 0.872 4.235 -2.040; H 1.202 3.720 -0.567; O 1.596 -0.320 -3.551; H 1.021 0.113 -4.203; H 2.114 -0.964 -4.060; O 2.520 -0.469 2.575; H 1.955 -0.034 3.252; H 3.255 -0.888 3.046; O -2.193 -3.689 4.712; H -2.284 -4.457 4.126; H -1.537 -3.965 5.373; O 0.999 -3.557 -0.368; H 0.713 -3.123 0.464; H 0.427 -4.334 -0.465"}], "run_times": ["a search by a learned potential (OrbMol-v2, with a cheap continuum), with single points by B3LYP-D4 in C-PCM water in PySCF, 6 runs (3 to 29 atoms): 18 to 333 s each on 8 vCPUs (AMD EPYC, Intel Xeon).", "relaxation of the likeliest forms by B3LYP-D4 in C-PCM water, in PySCF, 2 runs (19 atoms): 747 to 863 s each on 8 vCPUs (AMD EPYC).", "a search by a learned potential (OrbMol-v2, with a cheap continuum), with single points and forces by B3LYP-D4 in C-PCM water in PySCF, 2 runs (19 to 26 atoms): 160 to 754 s each on 8 vCPUs (AMD EPYC, Intel Xeon).", "relaxation of the likeliest forms by B3LYP-D4 in C-PCM water, in PySCF, 2 runs (3 to 10 atoms): 17 to 72 s each on 4 vCPUs (AMD EPYC).", "vibrations by B3LYP-D4 in C-PCM water, in PySCF, 2 runs (3 to 10 atoms): 5 to 59 s each on 4 vCPUs (AMD EPYC).", "def2-TZVPD single points in PySCF, in four functionals in SMD water, and in ωB97M-V also in C-PCM and a vacuum, 12 runs (3 to 26 atoms): 11 to 1,442 s each on 4 vCPUs (AMD EPYC, Intel Xeon).", "vibrations by B3LYP-D4 in C-PCM water, in PySCF, 3 runs (19 to 26 atoms): 388 to 1,302 s each on 16 vCPUs (AMD EPYC, Intel Xeon).", "a search of outer waters by a learned potential (OrbMol-v2, with a cheap continuum), 8 runs (46 to 62 atoms): 451 to 1,204 s each on 32 vCPUs (AMD EPYC, Intel Xeon).", "relaxation with outer waters by B3LYP-D4 in C-PCM water, in PySCF, 7 runs (46 to 59 atoms): 384 to 2,100 s each on 16 vCPUs (AMD EPYC, Intel Xeon).", "vibrations with outer waters by B3LYP-D4 in C-PCM water, in PySCF, 16 runs (46 to 59 atoms): 1,143 to 2,863 s each on 32 vCPUs (AMD EPYC, Intel Xeon).", "def2-TZVPD single points in PySCF, in three functionals in SMD water, 6 runs (46 to 55 atoms): 429 to 2,246 s each on 16 vCPUs (AMD EPYC, Intel Xeon).", "relaxation of the likeliest forms by B3LYP-D4 in C-PCM water, in PySCF, 2 runs (26 atoms): 1,433 to 1,652 s each on 16 vCPUs (AMD EPYC).", "relaxation with outer waters by B3LYP-D4 in C-PCM water, in PySCF (62 atoms): 1,789 s on 32 vCPUs (AMD EPYC).", "def2-TZVPD single points in PySCF, in three functionals in SMD water, 2 runs (59 to 62 atoms): 974 to 1,416 s each on 32 vCPUs (AMD EPYC)."]}